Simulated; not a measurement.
{"formula": "MgRhF6", "space_group": "P312", "property": "piezoelectric response", "method": {"name": "r²SCAN, from the Berry phases and stresses of strained cells, the Born charges and the vibrations at Γ, at 0 K, with those charges from Berry phases, and with the electronic permittivity in HSE06, in its magnetic order", "program": "dft", "known_error": "In our tests of r²SCAN on three crystals like wurtzite, d₃₃ was 2 to 20% from the measured one, and a soft crystal's coefficients, or those whose electrons' and atoms' parts largely cancel, can be much further off; none of those tests was on a magnet."}, "notes": ["Perturbation theory here doesn't take r²SCAN with spin, so the electronic permittivity, on which k² and g rest in part, is HSE06's. In our tests HSE06's electronic permittivity was 5% below the measured one in MnO, and 7 to 25% below PBEsol+U's in four oxides.", "The coefficients are the independent ones of one domain, in Voigt's notation, with x along a and y in the plane of a and b. e is for a held strain, and d for a free crystal. Both change sign in the inverted crystal.", "The remaining notes are on the crystal's structure and ground state.", "r²SCAN can choose the wrong magnetic order, or give one to a crystal that really has none."], "caution": "The crystal's structure or ground state is in some doubt; see the notes after the results.", "structure": {"cell": {"a": 4.826, "c": 4.605}, "sites": [["Mg", "1a", 0, 0, 0], ["Rh", "1d", "1/3", "2/3", 0.5], ["F", "6l", 0.0154, 0.344, 0.2537]], "relaxed_in": "r²SCAN", "starting_structure": "a calculated one from the Alexandria database"}, "values": {"largest_longitudinal_e_C_per_m2": 0.14, "largest_longitudinal_d_pC_per_N": 3.1, "largest_shear_d_pC_per_N": 8.3, "size_of_hydrostatic_d_pC_per_N": 0.0, "largest_longitudinal_g_mV_m_per_N": 61.5, "largest_thickness_coupling_k2_percent": 0.4, "largest_shear_thickness_coupling_k2_percent": 4.4, "largest_clamped_film_e31f_C_per_m2": 0.51, "largest_harvesting_figure_GPa": 5.5, "e_C_per_m2": {"e14": -0.36, "e22": 0.14}, "d_pC_per_N": {"d14": -7.2, "d22": 3.1}, "elastic_constants_GPa": {"C11": 103, "C12": 44.9, "C13": 53.7, "C33": 129, "C44": 55.4, "C15": 5.9}}, "ground_state": {"method": "r²SCAN", "program": "dft", "energy_above_hull_meV_per_atom": 15, "magnetic_order": "antiferromagnetic"}, "notes_on_the_results": {"notes": ["The longitudinal e is largest in size along the lattice's [1 −1 0], at +0.14 C/m². Of that, −0.02 comes from the electrons with the atoms held, and +0.16 from the atoms' shifts, to which the vibration at 248 cm⁻¹ (75% F and 25% Mg, by kinetic energy) gives +0.10.", "A plate's most nearly longitudinal thickness vibration has a coupling k² of up to 0.4%, with the plate's normal along the lattice's [1 −1 0]. Along it, the static permittivity with the cell held is 5.3, and the stiffness against stretching is 103 GPa. A shear thickness vibration's k² is up to 4.4%, with the normal along (x, y, z) = (0.88, 0.00, 0.48). Its motion is along (x, y, z) = (0.00, 1.00, 0.00), with an e of 0.26 C/m² in size and a stiffness at zero field of 30.2 GPa. The static permittivity along that normal is 5.5.", "In a film that its substrate holds in the plane, the transverse coefficient e₃₁,f, which is the charge on its faces for a stretch in the plane, is up to 0.51 C/m² in size, with the film's normal along the lattice's [1 −1 0]. With that normal, e₃₁,f is −0.51 C/m² for a stretch along (x, y, z) = (0.38, 0.66, 0.64), against +0.24 for one across that. Of the −0.51, −0.17 comes from the electrons with the atoms held, and −0.34 from the atoms' shifts, to which the vibration at 248 cm⁻¹ (75% F and 25% Mg, by kinetic energy) gives −0.17. The harvesting figure e₃₁,f²/ε is up to 5.5 GPa, with the normal along the lattice's [1 −1 0], where the film's relative permittivity is 5.3.", "In size, the largest longitudinal d is 3.1 pC/N, along the lattice's [1 −1 0]. The largest voltage coefficient g of a plate with electrodes on its faces, which is d over the free crystal's permittivity, both along its normal, is 61.5 mV m/N, along the lattice's [1 −1 0]. The largest shear coefficient of any cut is 8.3 pC/N in size, with the field along (x, y, z) = (−0.94, 0.00, 0.35), and the shear in the plane normal to the field. The crystal isn't polar, so an equal pressure on all sides gives no polarisation.", "For comparison, the crystal was relaxed again and calculated wholly in PBEsol, with a U of 3.5 eV on Rh. Its volume there is 1.0% larger. Its gap on the k-mesh is then 1.00 eV. That gives a largest longitudinal e of 0.09 C/m² and d of 2.4 pC/N. That relaxation, and any run in PBEsol with phonons or Berry phases, count in this record's times, but not in its values.", "The remaining notes are on the crystal's structure and ground state.", "The crystal lies 15 meV per atom above another structure of this formula, one from the Materials Project in space group R-3.", "Without a U, the gap in r²SCAN of a compound with moments on an open d shell can be several times too narrow.", "The ground state leaves out spin–orbit coupling, which is strong on Rh, and can change or remove the moments, and with them the order and any gap."]}, "run_times": {"this_property": ["r²SCAN finite-difference Γ-point phonons with their ground state (16 atoms, 256 k-points, spin-polarised): 9.4 min on 16 vCPUs (Intel Xeon).", "r²SCAN single point with Berry-phase polarisation, 14 runs (16 atoms, spin-polarised): from 12 s to 69 s (both of those: 256 k-points) on 16 vCPUs, summing to 9.9 min.", "HSE06 single point (16 atoms, 48 k-points, spin-polarised): 28 s on 16 vCPUs (Intel Xeon).", "HSE06 DFPT permittivity and Born charges with their ground state (16 atoms, 48 k-points, further k-points of its own for the field's response, spin-polarised): 3.5 min on 32 vCPUs (Intel Xeon).", "PBEsol+U single point, 5 runs (16 atoms, spin-polarised): from 7 s (32 k-points, light settings) to 17 s (256 k-points) on 4 vCPUs, summing to 50 s.", "PBEsol+U search for the lowest filling of the orbitals, 2 runs (16 atoms, 18 k-points, spin-polarised, light settings): 5 to 28 s each on 4 vCPUs (AMD EPYC).", "PBEsol+U relaxation (16 atoms, 75 k-points, spin-polarised, 5 steps): 18 s on 4 vCPUs (AMD EPYC).", "PBEsol+U single point with band energies (16 atoms, 256 k-points, bands at 98 k-points, spin-polarised): 17 s on 16 vCPUs (AMD EPYC).", "PBEsol+U single point with band energies (16 atoms, 256 k-points, bands at 22 k-points, spin-polarised): 35 s on 4 vCPUs (AMD EPYC).", "PBEsol+U DFPT Γ-point phonons, permittivity and Born charges with their ground state (16 atoms, 150 k-points, further k-points of its own for the field's response, spin-polarised): 2.7 min on 16 vCPUs (Intel Xeon).", "PBEsol+U single point with Berry-phase polarisation (16 atoms, 196 k-points, spin-polarised): 27 s on 4 vCPUs (Intel Xeon).", "PBEsol+U single point with Berry-phase polarisation, 4 runs (16 atoms, 196 k-points, spin-polarised): 12 to 20 s each on 16 vCPUs (Intel Xeon), summing to 70 s.", "Together these used 8.4 vCPU-hours."]}}